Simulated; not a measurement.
{"formula": "La2Au4GeSi3", "space_group": "P-4m2", "property": "surface energy and work function", "of": {"face": "(1 0 0)", "terminations": ["LaAu2Si2, with LaAu2GeSi at 2.22 Å beneath it as cut", "LaAu2GeSi, with LaAu2Si2 at 2.22 Å beneath it as cut"]}, "method": {"name": "r²SCAN on a slab", "program": "dft", "known_error": "In our r²SCAN tests, work functions were 0.2 eV too low on average and up to 0.7 (37 faces of 16 crystals), and five elements' mean surface energies within 21% of measurement; compounds' are untested."}, "notes": ["The surface stress is rough: in our test on one face of a metal, it went from 0.8 to 1.9 N/m with the mesh and the thickness.", "The slab's two sides differ, so its energy and stress are their means, and any pair of numbers is in the order of the terminations.", "The slab is bare and stoichiometric. A learned potential (PET-OMat) chose its cut and starting positions, from which r²SCAN relaxed it, with its middle held. A reconstruction may have been missed, and no other thickness was tried.", "The values leave out spin–orbit coupling."], "structure": {"cell": {"a": 4.44, "c": 10.182}, "sites": [["La", "2g", 0, 0.5, 0.2496], ["Au", "1a", 0, 0, 0], ["Au", "1b", 0.5, 0.5, 0], ["Au", "2g", 0, 0.5, 0.6291], ["Ge", "1c", 0.5, 0.5, 0.5], ["Si", "1d", 0, 0, 0.5], ["Si", "2g", 0, 0.5, 0.8706]], "relaxed_in": "r²SCAN", "starting_structure": "a calculated one from the Alexandria database", "slab": {"atoms": 30, "thickness_A": 13.3, "surface_cell": {"a": 4.44, "b": 10.18, "gamma": 90.0}}}, "values": {"mean_surface_energy_J_per_m2": 1.05, "work_function_eV": [4.12, 4.04], "mean_tensile_surface_stress_averaged_over_directions_N_per_m": 2.5, "outer_atoms_move_out_from_slab_middle_A": [{"La": -0.13, "Au": -0.02, "Si": 0.09}, {"La": -0.14, "Au": -0.1, "Ge": 0.24, "Si": 0.02}]}, "ground_state": {"method": "r²SCAN", "program": "dft", "energy_above_hull_meV_per_atom": 20, "magnetic_order": "none"}, "notes_on_the_results": {"notes": ["The cut breaks 13.3 La–Au (3.37 Å), 11.1 La–Si (3.37 to 3.38 Å), 6.6 Au–Si (2.58 Å), 4.4 Au–Au (3.14 Å), 2.2 Au–Ge (2.58 Å) and 2.2 La–Ge (3.38 Å) bonds per nm², besides 4.4 Ge–Si (3.14 Å) contacts, for the two new faces together."]}, "run_times": {"this_property": ["The learned potential PET-OMat, first guess at the structure, which DFT may not use (10 atoms): 11 s on 4 vCPUs (AMD EPYC).", "The learned potential PET-OMat, screening and relaxations of candidate slabs, 3 runs (at most 112 atoms): from 44 s (1 face) to 6.3 min (13 faces) on 16 vCPUs (AMD EPYC), summing to 7.8 min.", "r²SCAN relaxation in a fixed cell, 5 runs (cell with vacuum): from 33 s (20 atoms, 81 k-points, 4 steps) to 2.2 min (40 atoms, 36 k-points, 5 steps) on 16 vCPUs, summing to 7.9 min.", "r²SCAN single point, 9 runs: from 13 s (10 atoms, 1,183 k-points) to 74 s (40 atoms, 81 k-points, cell with vacuum) on 16 vCPUs, summing to 6.6 min.", "Together these used 6.0 vCPU-hours.", "These runs were for 5 cuts of its faces together."]}}